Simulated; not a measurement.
{"formula": "K2TiF8", "space_group": "C2/m", "property": "spin–orbit splittings at the band edges", "method": {"name": "r²SCAN with spin–orbit coupling", "program": "dft", "known_error": "In our tests on 11 semiconductors with no atom heavier than tellurium, r²SCAN's split-off energies were typically 5% under the measured ones (in Carrier and Wei, arXiv:cond-mat/0403409), while its gaps are usually too narrow, and its spin splittings have had only one test against measurement (Sakano et al., arXiv:1205.3005)."}, "notes": ["The bands, and so the gap, were made self-consistent with spin–orbit coupling, with no atom moved.", "The crystal has an inversion, which with time reversal keeps every level twofold, so no band's spins are split.", "Coordinates of k are in the reciprocal axes of the conventional cell.", "The remaining notes are on the crystal's structure and ground state.", "The gap of a halide in r²SCAN is typically 25 to 35% too narrow, by our tests."], "values": {"r²SCAN_gap_without_the_coupling_eV": 3.74, "r²SCAN_gap_with_the_coupling_eV": 3.74, "valence_top_at": "zone-boundary point k = (1, 0, 0)", "conduction_bottom_at": "near k = (1, 0.04, −0.5)", "valence_spin_splitting_meV": 0, "valence_spin_splitting_coefficient_α_eV_Å": 0, "conduction_spin_splitting_meV": 0, "conduction_spin_splitting_coefficient_α_eV_Å": 0}, "structure": {"cell": {"a": 10.574, "b": 5.844, "c": 6.538, "beta": 118.84}, "sites": [["K", "4i", 0.252, 0, 0.7531], ["Ti", "2a", 0, 0, 0], ["F", "4i", 0.165, 0, 0.2988], ["F", "4i", 0.4248, 0, 0.4603], ["F", "8j", 0.0838, 0.2242, 0.9011]], "relaxed_in": "r²SCAN", "starting_structure": "a calculated one from the Alexandria database"}, "ground_state": {"method": "r²SCAN", "program": "dft", "energy_above_hull_meV_per_atom": 24, "magnetic_order": "none"}, "notes_on_the_results": {"notes": ["Without the coupling, neither edge is a threefold level that lies clear of the other bands, so no split-off energy is given."]}, "run_times": {"this_property": ["r²SCAN+SOC single point with band energies (11 atoms, 48 k-points, with a search for the band edges over many further k-points): 7 s on 16 vCPUs (AMD EPYC)."]}}